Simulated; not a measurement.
{"film": "RuAl", "face": "RuAl(110)", "precursor": "Ru(Me-amd)2(CO)2", "co_reactants": ["AlH3(N(CH3)3)"], "abbreviations": {"HMe-amd": "N,N'-dimethylacetamidine, C4H10N2", "Me-amd": "N,N'-dimethylacetamidinate, C4H9N2"}, "about": "A calculated cycle of thermal atomic layer deposition (ALD), in growth on one face of the film itself, so it says nothing of nucleation on another material. Its values are calculated, and use a measurement only where they say so. The precursor and the process may never have been tried, and volatility wasn't calculated. * marks an adsorbed species, (g) a gas and (s) a solid. Formulas show which atoms are joined, and no multiple bonds.", "caveat": "In rev-vdW-DF2's tests of this slab with Cl, CO and an adatom, a finer k-mesh than the energies' moved an energy of adsorption by up to 0.007 eV (0.4%), a wider cell (where the site was the same) by 0.01 eV (0.6%), and more held layers by 0.05 eV (2.7%), where the percentages are of those energies' mean size. The clean slab has no moment in rev-vdW-DF2, but r²SCAN+rVV10 has a magnetic state that is 1 meV an atom lower, which isn't used.", "series": ["Thermal ALD on RuAl(110) with AlH3(N(CH3)3), in which the metal's precursor changes", "Thermal ALD on RuAl(110) from Ru(Me-amd)2(CO)2, in which the co-reactant changes", "Thermal ALD from Ru(Me-amd)2(CO)2 and AlH3(N(CH3)3), in which the film or its face changes"], "conditions": "Ru(Me-amd)2(CO)2 at 10 Pa for 2 s, then AlH3(N(CH3)3) at 100 Pa for 10 s, each followed by 5 s in vacuum.", "method": {"slab": "The slab was cut from the crystal at rev-vdW-DF2's lattice (a = 2.993 Å), and is 6.3 Å thick, with its lowest 50% of atoms held and Al and Ru outermost. In rev-vdW-DF2 its surface energy is 42% above that of the lowest face that was tried, (100), at chemical potentials midway between those of the film's equilibria with its two neighbouring solids.", "dft": "Plane-wave PAW DFT in our DFT code. Each adsorbed fragment and each step was calculated alone on a slab about 11 to 14 Å wide. Learned potentials proposed poses and paths, and rev-vdW-DF2 gave the structures and the adsorbates' harmonic vibrations. r²SCAN+rVV10, optB88-vdW and RPBE are single points on those. optB88-vdW is close kin to rev-vdW-DF2, so their agreement shows little. RPBE has no dispersion, and can leave a molecule unbound on those structures, which acts as a false barrier to its landing, so its kinetics means little for bulky precursors.", "network": "The steps were listed by rule: the loss of each ligand, the scissions of small fragments, chosen transfers of H and of ligands, and the ways to volatile products. A step outside that list may be faster. A metal complex or silane that any of our cycles doses is taken only in the pose in which it lands, even where a step makes it on the face. Some have a form that is lower by 0.2 to about 2 eV, so such a step can be far too slow. A larger ligand breaks down only by the one or two routes that a rough search with the learned potential PET-MAD found easiest, and takes H in one order. That choice matters: for one Ru precursor, adding other cycles' carbon fragments cut the growth 7 to 600 times, and the precursor's own deposition thousands of times. The co-reactant by itself runs on all this cycle's steps, which depend on the precursor's ligands, so its own deposit, and whether growth counts as self-limited, can differ greatly between cycles on one face.", "rates": "Harmonic transition-state theory, on the adsorbates' own modes less a saddle's lowest, with those under 50 cm⁻¹ raised to that, and ideal gases with their full entropy. There's no tunnelling, and equivalent paths count once. Diffusion and a molecule's landing in its adsorbed state are assumed to have no barrier. An atom joins or leaves a solid, with no barrier, as a bare adatom. On a flat face a lone one usually lies well above the solid, so the last ligand may leave more easily at a real step or island. A metal atom can also do so with one of the face's O, as at a kink, and in a further run with one halogen. Either can give etching, which may or may not be real. Where DFT's layers of a compound film's own elements, or of Al or Zn, gather into islands, atoms also pass straight between those and the solids, which can speed etching as well as growth, though a step's values are a lone adatom's. Other atoms first have to leave theirs.", "simulation": "Our own mean-field rate equations, with 15 sites a nm² and nothing fitted to measurements, ran from the clean face for up to 100 cycles. Residues can go on building up for thousands, so even a growth that isn't marked as still changing may later fall, or stop. By-products never return, one with a metal, Si or B but no C or H leaves no faster than its vapour pressure in that functional allows (where it isn't also a reactant, and the calculated solids and 100 Pa of O2 can make it up; RPBE's is often many powers of ten above the others', and can give false etching), and the face keeps its structure. In a cycle, residues stay on top and block the face, and a solid that their chemical potentials favour is only noted. The precursor was also run by itself, on the steps that all its cycles on this face share, and once more with its metal's carbides, nitrides, oxides and phosphides free to grow and one atomic layer of the film within reach. Any carbon of its own can also become graphite, with no barrier, in a third such run, and in no other. In those three its own O, and its N except on a nitride, are crowded as its other fragments are. No other solid has a surface of its own, so the model can miss the growth of an oxide that ends a real window. The cycles ended sooner only where they repeated exactly, or were very slow to integrate. Any others are marked as still changing if their deposit varied by over 5% plus 0.005 atoms a nm² in the last 30, unless they swing. A swing's mean can depend on the time steps. The metal and each calculated compound of the film's two elements can grow, with no barrier to nucleation or to mixing, though a bare metal atom reaches a compound only through its pure solid, and one atomic layer of the earlier film can react in each cycle, or in the whole of a reactant's run by itself. Many windows rest on that depth. Bare foreign adatoms that are under 1e-20 a site name no solid, unless the face also holds islands of them, or bare carbon chains.", "crowding": "A fragment's binding weakens as in DFT's layers of it, or of one with the same two or more atoms other than H, and steeply beyond the densest, which a small cell can make too sharp for a large ligand. Any other, and NH3, is raised by the layer's spreading pressure times its van der Waals footprint, and if it's volatile by at most its binding. Any attraction in DFT's layers is left out, unless single atoms gather into islands. A gas with a calculated vapour pressure counts as volatile above 1e-4 Pa, a sharp switch that can itself start or stop the growth. Only this cycle's own layers lend their curves, so another cycle on this face may crowd the same fragment differently. A molecule that may lie on top of the layer takes almost no room, so one that evaporates slowly can pile up past a layer. A metal complex's saddle is raised as its reactants are, and any other by the mean of its two sides. There are no hydrogen bonds between unlike species, so NH3 and H2O are hindered too much. In 5678 of our rev-vdW-DF2 calculations of a fragment or a saddle in a layer of another, made after this rule was chosen, the mean rise was 0.52 eV, and 0.80 eV by this rule, whose mean error was 0.50 eV (77% of the rises' mean size). 40% of those layers were of O, CO, Cl or F, and 75% on pure metals. A full layer can jam, since a step's products need their whole size in it, which can give a false lack of growth. Growth can be very sensitive to those sizes: making one residue 7% smaller cut one cycle's a hundredfold, and giving fragments that differ only in H their own sizes, in place of one, moved some onsets by over 200 K, in several functionals alike. The model also assumes that H crowds only H, that bare metal atoms crowd only each other, that a co-reactant's own O, N, halogen, Si, B, Al or Zn species crowd only each other (but for O beside a halide or oxide precursor), and that all the rest crowd each other. In DFT's layers those groups do crowd each other. The assumption stands in for a real layer's defects and for reactions on top of it, so the groups' amounts can add up to more than a real face holds. One further run has a single group. Where a layer was calculated in two cells, and its lone fragment binds more strongly in the wider one than in the narrower, that gain is left out, as is any smaller repulsion. Once off its Al, the alane's amine is crowded with the precursor's residues, on its own layer's curve, but is raised by at most its binding."}, "checks_against_measurements": ["This model missed our pass mark against published processes (70% of each outcome right, and temperatures within 50 K, better than guessing their median and 75% in order). So did an earlier version, whose cases guided its changes. It ran at its own doses, on flat faces, and is fitted to no case, but wasn't built blind to any. Growth counted, self-limited or not, at any temperature that the paper tried, unless one foreign solid stayed favoured. The figures are rev-vdW-DF2's. Its new cases are too few for a pass. Of 6 processes that grew the metal, it grew it in 3, but all of those are just old cases with one more dose. In 6 that grew an oxide or a nitride, it grew no metal, but nothing else either. For 7 precursors, its temperatures of decomposition were a mean 219 K from the published ones (42% of the absolute temperature; +162 K with its sign), or 120 K (23%; +40 K) if their carbon can become graphite, against 85 K for guessing their median. Many of the published ones are only upper bounds, and one is disputed. On the old cases, which are no test of the changes, it grew the metal in 19 of the 24 that did (RPBE in 4, and rev-vdW-DF2 in 2 if every adsorbate crowds every other), and wrongly in 3 of the 11 that didn't. It was off by 78 K (16%; +58 K) in 18 lowest reported temperatures of growth, against 47 K for guessing, and by 267 K (50%; +255 K) in 8 of decomposition, or 126 K (24%; +37 K) with graphite, against 86 K. Temperatures outside 50 to 650 °C count as those ends, and without graphite 9 of the 15 precursors didn't decompose below 650 °C. Most of the processes that grew the metal burn the ligands of Ru, Rh or Ir, and none confirms the model's growth from a chloride, or of a silicide or an aluminide.", "The model also missed our pass mark on published processes for Co, Cu, Ni, Pt, W and four nitrides, with no silicide or aluminide among them. They were listed beforehand, but the model was then changed after runs on closely related cycles, and a few weren't calculated. In rev-vdW-DF2 it grew the metal in 13 of 15 that did (7 if every adsorbate crowds every other, and 4 in RPBE), though two of those were only a Cu precursor's own decomposition. The count stayed at 13 until more of nitrogen's steps were added, which made it 14, but that came after these results had been seen, so the gain is no test. It grew the metal in just 2 of 12 more that had been set aside as poorer tests. It grew a conducting nitride in 2 of 10 that did, and only from 450 °C. Of 28 that gave an oxide, another nitride or nothing, it wrongly grew the conductor in 11 (4 with that crowding), and nothing in 14. With O₂ or O₃ as the only co-reactant, all 12 processes of Co, Cu, Ni and W really gave oxides, but it gave the metal in 7. It was off by a mean 122 K (23% of the absolute temperature; +89 K with its sign) in 11 lowest reported temperatures of growth, most of all on the nitrides, against 79 K for guessing their median. In 11 temperatures of decomposition, many only bounds and none on Cu or Ni, it was off by 264 K (51%; +264 K), or 135 K (26%; +84 K) with graphite, against 66 K. Those figures count as 650 °C the 2 that didn't grow below that, and the 7 that didn't decompose (1 with graphite).", "Against the tabulated enthalpies of 26 whole reactions of 12 precursors (halides, carbonyls and RuO₄), for each molecule of precursor, the mean absolute error was 1.57 eV (47% of the mean size) in rev-vdW-DF2, 1.59 (47%) in r²SCAN+rVV10, 1.94 (57%) in optB88-vdW and 1.76 (52%) in RPBE. Every one was too far uphill in every method, so the methods' spread doesn't show this error. VASP repeated three of them in all but RPBE, and was a further 0.05 to 0.36 eV uphill (2% to 13% of the error). In rev-vdW-DF2, 93 differences between them of over 0.3 eV (5.1 on average) were 15% off, and 95% had the right sign. So rev-vdW-DF2 missed our pass mark (0.5 eV and 15%). For 3 that burn two precursors' ligands, the mean absolute error was 5.53 eV (8.9% of the mean size) in rev-vdW-DF2, 4.46 (7.1%) in r²SCAN+rVV10, 5.67 (9.1%) in optB88-vdW and 4.88 (7.8%) in RPBE. So rev-vdW-DF2 missed our pass mark (the same).", "Against 15 barriers of small molecules on Ru, Rh, Ir and NiAl, derived from measurements (three are those of functionals that match molecular beams, one of them RPBE), the mean absolute error was 0.41 eV (46% of the mean size) in rev-vdW-DF2, 0.50 (55%) in r²SCAN+rVV10, 0.35 (39%) in optB88-vdW and 0.16 (18%) in RPBE. On average rev-vdW-DF2 put the 7 from the gas 0.56 eV (77%) too low, the 5 splittings on the surface 0.29 eV (31%) too low and the 3 recombinations 0.28 eV (22%) too high. In rev-vdW-DF2, 29 differences between them of over 0.2 eV (0.87 on average) were 58% off, and 86% had the right sign. So rev-vdW-DF2 missed our pass mark (0.2 eV and 25%, with differences under 50% off and 85% right in sign). RPBE met it. Trends between faces are barely tested. No measured case had a halogen, a precursor or a large ligand, or was on Mo or a silicide.", "Against 9 binding energies of H, O and small molecules on Ru, Rh and Ir, derived from measurements, the mean absolute error was 0.33 eV (29% of the mean size) in rev-vdW-DF2, 0.49 (43%) in r²SCAN+rVV10, 0.33 (29%) in optB88-vdW and 0.29 (25%) in RPBE. In rev-vdW-DF2, all of them were too strong. RPBE's error is mostly that of NH₃ and two alkanes, which it binds too weakly or not at all. In rev-vdW-DF2, 7 differences between them of over 0.2 eV (0.61 on average) were 25% off, and 100% had the right sign. So rev-vdW-DF2 missed our pass mark (0.2 eV and 25%, with differences under 50% off and 85% right in sign). Trends between faces are barely tested. No measured case had a halogen, a precursor or a large ligand, or was on Mo or a compound."], "this_network": {"fragments": 94, "steps": {"with a saddle": 139, "with no saddle on their lowest proposed path": 1, "with an estimated top": 6, "dropped, since a fragment of theirs falls apart by itself": 1}, "layers": 20}, "how_steps_are_given": "Each functional's list is the reaction energy and the barrier (electronic, in eV), and log10 of the rate constant per second at 200, 300 and 400 °C. All are for the bare face, and count from reactants that lie apart, so crowding changes them. A rate is the constant times each reactant's coverage, and a landing's is for one site at its dose's pressure. The bonds and the prefactor are rev-vdW-DF2's, and the prefactor goes with the electronic barrier at 300 °C. The lists of fastest steps rank only scissions, chosen transfers and desorption, and not additions or most other reverse steps, which may be faster.", "cycle": {"simulation": "rev-vdW-DF2's at 175 °C", "outcome": "the cycles deposit an excess of the co-reactant's metal, off the film's composition, with solid AlN favoured; the co-reactant by itself, from the clean face, goes on depositing its own metal", "its last cycle's balance for each Ru atom, to two figures, without traces but with side reactions, which an endless supply of gas can make huge": "Ru(Me-amd)2(CO)2(g) + 5.4e+07 AlH3(N(CH3)3)(g) → 0.094 Ru4Al13(s) + 0.62 RuAl6(s) + 5.4e+07 Al(s) + 5.4e+07 N(CH3)3(g) + 0.51 C2H4(g) + 6.3 HCN(g) + 2 CO(g) + 8.1e+07 H2(g) + 7.5 CH4(g)", "route": "One closed route along that cycle's net flows, for one unit of RuAl6. Others run beside it, so its net reaction needn't be the balance.", "net": {"reaction": "Ru(Me-amd)2(CO)2(g) + 6 AlH3(N(CH3)3)(g) → RuAl6(s) + 6 N(CH3)3(g) + 4 HCN(g) + 2 CO(g) + 8 H2(g) + 4 CH4(g)", "electronic energy, and free energy at 200, 300 and 400 °C with each gas at 1 bar, in eV": {"rev-vdW-DF2": [3.1, -8.55, -10.77, -12.99], "r²SCAN+rVV10": [3.38, -8.26, -10.48, -12.7], "optB88-vdW": [3.99, -7.65, -9.87, -12.09], "RPBE": [-0.46, -12.1, -14.32, -16.54]}, "agreement": "The functionals agree on the sign at 300 °C, where they differ by up to 4.45 eV, or 39% of its mean size.", "by_other_methods": {"about": "Enthalpy at 298 K, partly from measurement. The gases and the solid's free atoms are in each method, in Gaussians, with rev-vdW-DF2's vibrations. The atoms condense by their elements' measured enthalpies of sublimation (CRC Handbook, 2000), and a compound forms from its elements in rev-vdW-DF2. It has no spin–orbit coupling, whose lowering of a heavy atom would put deposition further downhill. No rate or simulation uses it. Against the tabulated enthalpies of 12 reductions of gaseous halides and oxides by H₂, the mean absolute error was 0.46 eV (20% of the mean size) in ωB97M-V, 0.55 (23%) in ωB97M(2) and 0.35 (15%) in CCSD(T). So ωB97M-V missed our pass mark (0.5 eV and 15%). On the 26 reactions by which the slabs' methods were checked, the mean absolute error was 0.72 eV (21% of the mean size) in ωB97M-V, 0.85 (25%) in ωB97M(2) and 0.32 (9.4%) in CCSD(T). On the 3 that burn ligands, the mean absolute error was 1.68 eV (2.7% of the mean size) in ωB97M-V, 1.68 (2.7%) in ωB97M(2) and 0.32 (2.1%) in CCSD(T) (on the 1 that gave a value). No scored case had Rh or Ir.", "enthalpy_at_25_°C_eV": {"CCSD(T)": 1.19, "ωB97M-V": 1.57, "ωB97M(2)": 2.0}}}, "doses": [{"dose": "Ru(Me-amd)2(CO)2", "sum": "6 Al(s) + Ru(Me-amd)2(CO)2(g) + 6 Al* + 4 CN* → RuAl6(s) + 6 AlH* + 2 CHNC(CH3)NC* + 4 HCN(g) + 2 CO(g)", "steps": [{"step": "Ru(Me-amd)2(CO)2(g) → Ru(Me-amd)2(CO)2*", "rev-vdW-DF2": [-4.29, 0.0, 3.6, 3.6, 3.6], "r²SCAN+rVV10": [-4.88, 0.0, 3.6, 3.6, 3.6], "optB88-vdW": [-4.15, 0.0, 3.6, 3.6, 3.6], "RPBE": [-0.65, 0.0, -2.2, -3.3, -4.1]}, {"step": "Ru(Me-amd)2(CO)2* → Ru(CH3NC(CH3)NCH2)(Me-amd)(CO)2* + H*", "rev-vdW-DF2": [-0.76, 0.3, 10.9, 11.3, 11.5], "r²SCAN+rVV10": [-0.97, 0.3, 11.0, 11.3, 11.6], "optB88-vdW": [-0.6, 0.39, 9.9, 10.5, 10.8], "RPBE": [-0.89, 0.38, 10.1, 10.6, 11.0], "bonds_at_the_saddle": "C–H 1.46 Å", "log10_prefactor": 13.9}, {"step": "Ru(CH3NC(CH3)NCH2)(Me-amd)(CO)2* → Ru(Me-amd)(CO)2* + CH3NC(CH3)NCH2*", "rev-vdW-DF2": [-0.36, 0.88, 3.4, 5.1, 6.3], "r²SCAN+rVV10": [-0.3, 1.06, 1.5, 3.5, 5.0], "optB88-vdW": [-0.39, 0.81, 4.1, 5.7, 6.8], "RPBE": [-0.58, 0.88, 3.4, 5.1, 6.3], "bonds_at_the_saddle": "Ru–N 3.28 Å", "log10_prefactor": 12.8}, {"step": "Ru(Me-amd)(CO)2* → Ru(Me-amd)(CO)* + CO*", "rev-vdW-DF2": [-0.12, 8.6, 9.1, 9.5], "r²SCAN+rVV10": [-0.16, 0.21, 9.9, 10.2, 10.5], "optB88-vdW": [-0.08, 0.35, 8.3, 8.9, 9.4], "RPBE": [-0.18, 0.51, 6.6, 7.5, 8.2], "bonds_at_the_saddle": "Ru–O 2.79 Å", "log10_prefactor": 12.0}, {"step": "Ru(Me-amd)(CO)* → Ru(Me-amd)* + CO*", "rev-vdW-DF2": [-0.11, 0.6, 7.4, 8.5, 9.2], "r²SCAN+rVV10": [-0.06, 0.56, 7.8, 8.8, 9.5], "optB88-vdW": [-0.19, 0.55, 8.0, 8.9, 9.6], "RPBE": [-0.9, 0.55, 7.9, 8.9, 9.6], "bonds_at_the_saddle": "Ru–C 2.77 Å", "log10_prefactor": 13.7}, {"step": "Ru(Me-amd)* → Ru(CH3NC(CH3)NCH2)* + H*", "rev-vdW-DF2": [-0.43, 0.49, 6.7, 7.3, 7.8], "r²SCAN+rVV10": [-0.6, 0.44, 7.3, 7.8, 8.2], "optB88-vdW": [-0.26, 0.62, 5.3, 6.2, 6.8], "RPBE": [0.19, 1.33, -2.2, 0.0, 1.5], "bonds_at_the_saddle": "C–H 1.46 Å", "log10_prefactor": 11.6}, {"step": "Ru(CH3NC(CH3)NCH2)* → Ru* + CH3NC(CH3)NCH2*", "rev-vdW-DF2": [0.12, 0.8, 3.0, 4.6, 5.7], "r²SCAN+rVV10": [0.13, 0.83, 2.6, 4.2, 5.4], "optB88-vdW": [0.1, 0.75, 3.5, 5.0, 6.0], "RPBE": [0.26, 1.08, 0.0, 2.1, 3.6], "bonds_at_the_saddle": "Ru–N 2.65 Å", "log10_prefactor": 11.6}, {"step": "CH3NC(CH3)NCH2* → CH3NC(CH3)NCH* + H*", "times": "2", "rev-vdW-DF2": [-0.53, 0.07, 13.0, 13.0, 13.1], "r²SCAN+rVV10": [-0.64, 0.06, 13.0, 13.1, 13.1], "optB88-vdW": [-0.51, 0.1, 12.7, 12.8, 12.9], "RPBE": [-0.54, 0.08, 12.9, 13.0, 13.0], "bonds_at_the_saddle": "C–H 1.47 Å", "log10_prefactor": 13.7}, {"step": "CH3NC(CH3)NCH* → CH2NC(CH3)NCH* + H*", "times": "2", "rev-vdW-DF2": [-0.03, 0.68, 6.5, 7.5, 8.3], "r²SCAN+rVV10": [-0.13, 0.66, 6.8, 7.7, 8.4], "optB88-vdW": [0.08, 0.8, 5.3, 6.5, 7.4], "RPBE": [0.26, 0.95, 3.7, 5.2, 6.2], "bonds_at_the_saddle": "C–H 1.50 Å", "log10_prefactor": 13.5}, {"step": "CH2NC(CH3)NCH* → CHNC(CH3)NCH* + H*", "times": "2", "rev-vdW-DF2": [-0.32, 0.22, 12.2, 12.4, 12.6], "r²SCAN+rVV10": [-0.45, 0.19, 12.5, 12.6, 12.7], "optB88-vdW": [-0.21, 11.0, 11.4, 11.7], "RPBE": [-0.29, 0.24, 12.0, 12.2, 12.4], "bonds_at_the_saddle": "C–H 1.50 Å", "log10_prefactor": 14.3}, {"step": "CHNC(CH3)NCH* → CHNC(CH3)NC* + H*", "times": "2", "rev-vdW-DF2": [-0.58, 10.7, 11.1, 11.5], "r²SCAN+rVV10": [-0.69, 0.34, 10.5, 11.0, 11.4], "optB88-vdW": [-0.58, 10.7, 11.2, 11.5], "RPBE": [-0.77, 0.16, 12.5, 12.6, 12.7], "bonds_at_the_saddle": "C–H 1.32 Å", "log10_prefactor": 14.0}, {"step": "CN* + H* → HCN*", "times": "4", "rev-vdW-DF2": [-0.16, 0.83, 4.6, 6.2, 7.3], "r²SCAN+rVV10": [-0.06, 0.96, 3.2, 5.0, 6.3], "optB88-vdW": [-0.17, 0.84, 4.5, 6.1, 7.2], "RPBE": [-0.11, 0.78, 5.1, 6.6, 7.6], "bonds_at_the_saddle": "C–H 1.40 Å", "log10_prefactor": 13.5}, {"step": "HCN* → HCN(g)", "times": "4", "rev-vdW-DF2": [2.29, 2.29, -6.7, -2.6, 0.3], "r²SCAN+rVV10": [2.58, 2.58, -9.9, -5.2, -1.9], "optB88-vdW": [2.16, 2.16, -5.3, -1.4, 1.3], "RPBE": [1.48, 1.48, 1.9, 4.6, 6.4], "log10_prefactor": 17.5}, {"step": "CO* → CO(g)", "times": "2", "rev-vdW-DF2": [2.26, 2.26, -7.7, -3.7, -0.9], "r²SCAN+rVV10": [2.42, 2.42, -9.4, -5.1, -2.1], "optB88-vdW": [2.2, 2.2, -7.1, -3.2, -0.5], "RPBE": [1.9, 1.9, -3.9, -0.5, 1.8], "log10_prefactor": 16.2}, {"step": "Al(s) → Al*", "times": "6", "reaction_energy_eV": {"rev-vdW-DF2": -0.88, "r²SCAN+rVV10": -0.86, "optB88-vdW": -0.93, "RPBE": -0.63}}, {"step": "Al* + H* → AlH*", "times": "6", "rev-vdW-DF2": [0.24, 0.26, 10.7, 11.3, 11.7], "r²SCAN+rVV10": [0.27, 0.3, 10.4, 11.0, 11.5], "optB88-vdW": [0.23, 0.26, 10.9, 11.4, 11.8], "RPBE": [0.21, 0.24, 11.0, 11.5, 11.9], "bonds_at_the_saddle": "Al–H 2.25 Å", "log10_prefactor": 13.6}, {"step": "Ru* → Ru(s)", "reaction_energy_eV": {"rev-vdW-DF2": -1.53, "r²SCAN+rVV10": -1.58, "optB88-vdW": -1.46, "RPBE": -1.42}}, {"step": "1/6 Ru(s) + Al* → 1/6 RuAl6(s)", "times": "6", "reaction_energy_eV": {"rev-vdW-DF2": 0.51, "r²SCAN+rVV10": 0.47, "optB88-vdW": 0.54, "RPBE": 0.26}}]}, {"dose": "AlH3(N(CH3)3)", "sum": "6 AlH3(N(CH3)3)(g) + 6 AlH* + 2 CHNC(CH3)NC* → 6 Al(s) + 6 Al* + 6 N(CH3)3(g) + 8 H2(g) + 4 CH4(g) + 4 CN*", "steps": [{"step": "AlH3(N(CH3)3)(g) → AlH3(N(CH3)3)*", "times": "6", "rev-vdW-DF2": [-3.71, 0.0, 4.9, 4.9, 4.9], "r²SCAN+rVV10": [-4.13, 0.0, 4.9, 4.9, 4.9], "optB88-vdW": [-3.58, 0.0, 4.9, 4.9, 4.9], "RPBE": [-2.74, 0.0, 4.9, 4.9, 4.9]}, {"step": "AlH3(N(CH3)3)* → AlH3* + N(CH3)3*", "times": "6", "rev-vdW-DF2": [0.11, 0.72, 6.9, 8.1, 9.0], "r²SCAN+rVV10": [0.08, 0.74, 6.6, 7.9, 8.8], "optB88-vdW": [0.15, 0.71, 6.9, 8.2, 9.0], "RPBE": [0.31, 0.67, 7.4, 8.5, 9.3], "bonds_at_the_saddle": "Al–N 3.63 Å", "log10_prefactor": 14.4}, {"step": "CHNC(CH3)NC* → CH3C(N)NC* + CH*", "times": "2", "rev-vdW-DF2": [-0.26, 1.14, 1.7, 3.8, 5.2], "r²SCAN+rVV10": [-0.35, 1.17, 1.5, 3.5, 5.0], "optB88-vdW": [-0.24, 1.13, 1.8, 3.8, 5.3], "RPBE": [-0.18, 1.2, 1.1, 3.3, 4.8], "bonds_at_the_saddle": "N–C 2.00 Å", "log10_prefactor": 13.8}, {"step": "N(CH3)3* → N(CH3)3(g)", "times": "6", "rev-vdW-DF2": [1.11, 1.11, 6.0, 7.9, 9.1], "r²SCAN+rVV10": [1.25, 1.25, 4.5, 6.6, 8.1], "optB88-vdW": [1.16, 1.16, 5.5, 7.4, 8.7], "RPBE": [0.13, 0.13, 13.0, 13.1, 13.1], "log10_prefactor": 17.7}, {"step": "CH3C(N)NC* → CH2C(N)NC* + H*", "times": "2", "rev-vdW-DF2": [0.18, 0.99, 2.7, 4.4, 5.5], "r²SCAN+rVV10": [0.03, 0.88, 3.9, 5.3, 6.4], "optB88-vdW": [0.24, 1.06, 2.0, 3.7, 5.0], "RPBE": [0.42, 1.19, 0.6, 2.6, 4.0], "bonds_at_the_saddle": "C–H 1.55 Å", "log10_prefactor": 13.0}, {"step": "CH2C(N)NC* → CH2CN* + CN*", "times": "2", "rev-vdW-DF2": [-0.05, 0.96, 4.8, 6.5, 7.7], "r²SCAN+rVV10": [-0.19, 1.03, 4.1, 5.9, 7.2], "optB88-vdW": [-0.01, 0.88, 5.6, 7.2, 8.3], "RPBE": [-0.01, 0.87, 5.7, 7.3, 8.4], "bonds_at_the_saddle": "N–C 2.28 Å", "log10_prefactor": 14.9}, {"step": "AlH3* → AlH2* + H*", "times": "6", "rev-vdW-DF2": [0.04, 0.04, 12.3, 12.4, 12.6], "r²SCAN+rVV10": [0.02, 0.04, 12.6, 12.7, 12.8], "optB88-vdW": [0.05, 0.05, 12.2, 12.4, 12.5], "RPBE": [0.07, 0.07, 12.0, 12.2, 12.3], "bonds_at_the_saddle": "Al–H 2.45 Å", "log10_prefactor": 12.8}, {"step": "CH2CN* → CHCN* + H*", "times": "2", "rev-vdW-DF2": [0.22, 0.86, 5.5, 6.9, 7.8], "r²SCAN+rVV10": [0.13, 0.88, 5.3, 6.6, 7.6], "optB88-vdW": [0.31, 0.96, 4.5, 6.0, 7.1], "RPBE": [0.26, 0.87, 5.4, 6.8, 7.7], "bonds_at_the_saddle": "C–H 1.55 Å", "log10_prefactor": 14.4}, {"step": "AlH2* → AlH* + H*", "times": "6", "rev-vdW-DF2": [-0.13, 0.06, 12.9, 13.0, 13.0], "r²SCAN+rVV10": [-0.18, 0.06, 12.8, 12.9, 13.0], "optB88-vdW": [-0.05, 0.07, 12.8, 12.9, 12.9], "RPBE": [0.01, 0.07, 12.8, 12.9, 13.0], "bonds_at_the_saddle": "Al–H 2.51 Å", "log10_prefactor": 13.5}, {"step": "CHCN* → CN* + CH*", "times": "2", "rev-vdW-DF2": [-0.84, 0.49, 8.3, 9.2, 9.8], "r²SCAN+rVV10": [-1.0, 0.45, 8.7, 9.5, 10.1], "optB88-vdW": [-0.85, 0.5, 8.2, 9.1, 9.7], "RPBE": [-0.83, 0.51, 8.1, 9.0, 9.7], "bonds_at_the_saddle": "C–C 1.84 Å", "log10_prefactor": 13.5}, {"step": "AlH* → Al* + H*", "times": "12", "rev-vdW-DF2": [-0.24, 0.02, 13.0, 13.1, 13.1], "r²SCAN+rVV10": [-0.27, 0.02, 13.0, 13.1, 13.1], "optB88-vdW": [-0.23, 0.03, 13.0, 13.1, 13.1], "RPBE": [-0.21, 0.02, 13.0, 13.1, 13.1], "bonds_at_the_saddle": "Al–H 2.25 Å", "log10_prefactor": 13.2}, {"step": "CH* + H* → CH2*", "times": "4", "rev-vdW-DF2": [0.67, 0.87, 3.7, 5.4, 6.5], "r²SCAN+rVV10": [0.82, 0.99, 2.4, 4.3, 5.6], "optB88-vdW": [0.6, 0.87, 3.8, 5.4, 6.6], "RPBE": [0.61, 0.85, 3.9, 5.6, 6.7], "bonds_at_the_saddle": "C–H 1.40 Å", "log10_prefactor": 13.1}, {"step": "CH2* + H* → CH3*", "times": "4", "rev-vdW-DF2": [0.27, 0.57, 6.8, 8.0, 8.7], "r²SCAN+rVV10": [0.37, 0.68, 5.6, 7.0, 7.9], "optB88-vdW": [0.24, 0.57, 6.8, 8.0, 8.7], "RPBE": [0.24, 0.55, 7.0, 8.1, 8.9], "bonds_at_the_saddle": "C–H 1.59 Å", "log10_prefactor": 13.0}, {"step": "CH3* + H* → CH4*", "times": "4", "rev-vdW-DF2": [0.2, 0.79, 5.4, 7.0, 8.2], "r²SCAN+rVV10": [0.37, 0.97, 3.5, 5.5, 6.8], "optB88-vdW": [0.04, 0.73, 6.1, 7.6, 8.7], "RPBE": [-0.13, 0.62, 7.3, 8.6, 9.5], "bonds_at_the_saddle": "C–H 1.55 Å", "log10_prefactor": 14.0}, {"step": "CH4* → CH4(g)", "times": "4", "rev-vdW-DF2": [0.2, 0.2, 11.3, 11.5, 11.6], "r²SCAN+rVV10": [0.25, 0.25, 10.7, 11.0, 11.2], "optB88-vdW": [0.22, 0.22, 11.0, 11.3, 11.4], "RPBE": [-0.13, 0.0, 13.0, 13.1, 13.1], "log10_prefactor": 13.2}, {"step": "2 H* → H2*", "times": "8", "rev-vdW-DF2": [0.52, 0.54, 7.8, 8.9, 9.7], "r²SCAN+rVV10": [0.66, 0.67, 6.3, 7.7, 8.7], "optB88-vdW": [0.5, 0.53, 8.0, 9.1, 9.9], "RPBE": [0.49, 0.51, 8.1, 9.2, 10.0], "bonds_at_the_saddle": "H–H 1.18 Å", "log10_prefactor": 13.7}, {"step": "H2* → H2(g)", "times": "8", "rev-vdW-DF2": [0.78, 0.78, 6.4, 7.8, 8.7], "r²SCAN+rVV10": [0.94, 0.94, 4.7, 6.4, 7.5], "optB88-vdW": [0.69, 0.69, 7.4, 8.6, 9.4], "RPBE": [0.56, 0.56, 8.7, 9.7, 10.4], "log10_prefactor": 14.7}, {"step": "Al* → Al(s)", "times": "6", "reaction_energy_eV": {"rev-vdW-DF2": 0.88, "r²SCAN+rVV10": 0.86, "optB88-vdW": 0.93, "RPBE": 0.63}}]}]}, "competing_reactions": {"fastest_steps_of_each_reactant_and_ligand": {"Ru(Me-amd)2(CO)2*": [{"step": "Ru(Me-amd)2(CO)2* → Ru(Me-amd)2(CO)* + CO*", "rev-vdW-DF2": [-0.7, 0.16, 11.6, 11.9, 12.1], "r²SCAN+rVV10": [-0.7, 0.19, 11.3, 11.6, 11.9], "optB88-vdW": [-0.69, 0.1, 12.2, 12.4, 12.5], "RPBE": [-0.82, 0.07, 12.5, 12.7, 12.8], "bonds_at_the_saddle": "Ru–C 2.43 Å", "log10_prefactor": 13.3}, {"step": "Ru(Me-amd)2(CO)2* → Ru(CH3NC(CH3)NCH2)(Me-amd)(CO)2* + H*", "values": "as above"}, {"step": "Ru(Me-amd)2(CO)2* → Ru(Me-amd)(CO)2* + Me-amd*", "rev-vdW-DF2": [-0.66, 0.56, 7.3, 8.4, 9.2], "r²SCAN+rVV10": [-0.56, 0.7, 5.8, 7.2, 8.1], "optB88-vdW": [-0.67, 0.47, 8.1, 9.1, 9.8], "RPBE": [-1.34, 0.17, 11.4, 11.8, 12.1], "bonds_at_the_saddle": "Ru–N 2.73 Å", "log10_prefactor": 13.3}, {"step": "Ru(Me-amd)2(CO)2* → Ru(Me-amd)2(CO)2(g)", "rev-vdW-DF2": [4.29, 4.29, -20.0, -12.0, -6.5], "r²SCAN+rVV10": [4.88, 4.88, -26.3, -17.2, -10.9], "optB88-vdW": [4.15, 4.15, -18.5, -10.8, -5.4], "RPBE": [0.65, 0.65, 13.0, 13.1, 13.1], "log10_prefactor": 25.7}], "AlH3(N(CH3)3)*": [{"step": "AlH3(N(CH3)3)* → AlH2(N(CH3)3)* + H*", "rev-vdW-DF2": [0.07, 12.9, 13.0, 13.0], "r²SCAN+rVV10": [-0.51, 0.07, 12.8, 12.9, 13.0], "optB88-vdW": [-0.22, 0.09, 12.7, 12.8, 12.9], "RPBE": [-0.31, 0.08, 12.8, 12.9, 13.0], "bonds_at_the_saddle": "Al–H 2.48 Å", "log10_prefactor": 13.6}, {"step": "AlH3(N(CH3)3)* → AlH3* + N(CH3)3*", "values": "as above"}, {"step": "AlH3(N(CH3)3)* → AlH3(N(CH3)3)(g)", "rev-vdW-DF2": [3.71, 3.71, -21.8, -15.1, -10.4], "r²SCAN+rVV10": [4.13, 4.13, -26.4, -18.8, -13.6], "optB88-vdW": [3.58, 3.58, -20.4, -13.9, -9.4], "RPBE": [2.74, 2.74, -11.5, -6.5, -3.1], "log10_prefactor": 17.5}], "Me-amd*": [{"step": "Me-amd* → CH3NC(CH3)NCH2* + H*", "rev-vdW-DF2": [-0.46, 0.5, 8.5, 9.2, 9.7], "r²SCAN+rVV10": [-0.71, 0.38, 9.7, 10.2, 10.5], "optB88-vdW": [-0.32, 0.58, 7.6, 8.4, 9.0], "RPBE": [-0.13, 0.78, 5.4, 6.7, 7.5], "bonds_at_the_saddle": "C–H 1.50 Å", "log10_prefactor": 13.6}], "CO*": [{"step": "CO* → C* + O*", "rev-vdW-DF2": [-0.01, 1.72, -5.9, -2.8, -0.6], "r²SCAN+rVV10": [-0.24, 1.76, -6.2, -3.1, -0.8], "optB88-vdW": [0.01, 1.74, -6.1, -3.0, -0.8], "RPBE": [0.45, 2.13, -10.2, -6.3, -3.6], "bonds_at_the_saddle": "C–O 1.71 Å", "log10_prefactor": 12.4}, {"step": "CO* → CO(g)", "values": "as above"}], "N(CH3)3*": [{"step": "N(CH3)3* → CH3N(CH2)CH3* + H*", "rev-vdW-DF2": [-0.24, 0.6, 7.7, 8.6, 9.2], "r²SCAN+rVV10": [-0.4, 0.58, 7.8, 8.7, 9.3], "optB88-vdW": [-0.07, 0.71, 6.5, 7.6, 8.3], "RPBE": [-0.03, 0.77, 5.9, 7.1, 7.9], "bonds_at_the_saddle": "C–H 1.50 Å", "log10_prefactor": 13.8}, {"step": "N(CH3)3* → N(CH3)3(g)", "values": "as above"}]}, "the_precursor_alone": {"about": "One dose and purge of the precursor on the clean face at 400 °C, in rev-vdW-DF2's simulation.", "gases_given_off_less_taken_up_per_nm2": {"H2(g)": 18, "HCN(g)": 10, "CO(g)": 5.1, "Ru(Me-amd)2(CO)2(g)": -2.5, "C2H2(g)": 0.021}, "left_on_each_nm2": {"C2*": 4.2, "C*": 1.6, "Al*": 0.15, "Al(Me-amd)*": 0.067}, "one_of_its_routes": "Ru(Me-amd)2(CO)2(g) → Ru(s) + 4 HCN(g) + 2 CO(g) + 7 H2(g) + 2 C2*", "steps": [{"step": "Ru(Me-amd)2(CO)2(g) → Ru(Me-amd)2(CO)2*", "values": "as above"}, {"step": "Ru(Me-amd)2(CO)2* → Ru(Me-amd)2(CO)* + CO*", "values": "as above"}, {"step": "Ru(Me-amd)2(CO)* → Ru(Me-amd)2* + CO*", "rev-vdW-DF2": [-0.77, 0.16, 11.8, 12.1, 12.3], "r²SCAN+rVV10": [-0.74, 0.17, 11.6, 11.9, 12.2], "optB88-vdW": [-0.73, 0.09, 12.5, 12.7, 12.8], "RPBE": [-1.15, 0.0, 13.0, 13.1, 13.1], "bonds_at_the_saddle": "Ru–C 2.43 Å", "log10_prefactor": 13.5}, {"step": "Ru(Me-amd)2* → Ru(CH3NC(CH3)NCH2)(Me-amd)* + H*", "rev-vdW-DF2": [-0.29, 0.61, 7.6, 8.5, 9.1], "r²SCAN+rVV10": [-0.41, 0.55, 8.3, 9.1, 9.6], "optB88-vdW": [-0.2, 0.7, 6.6, 7.7, 8.5], "RPBE": [-0.19, 0.69, 6.8, 7.8, 8.6], "bonds_at_the_saddle": "C–H 1.34 Å", "log10_prefactor": 13.9}, {"step": "Ru(CH3NC(CH3)NCH2)(Me-amd)* → Ru(Me-amd)* + CH3NC(CH3)NCH2*", "rev-vdW-DF2": [0.42, 1.72, -4.3, -1.1, 1.2], "r²SCAN+rVV10": [0.35, 1.77, -4.8, -1.5, 0.8], "optB88-vdW": [0.35, 1.66, -3.5, -0.5, 1.7], "RPBE": [-0.4, 1.61, -3.0, -0.1, 2.0], "bonds_at_the_saddle": "Ru–N 3.08 Å", "log10_prefactor": 14.1}, {"step": "Ru(Me-amd)* → Ru(CH3NC(CH3)NCH2)* + H*", "values": "as above"}, {"step": "Ru(CH3NC(CH3)NCH2)* → Ru* + CH3NC(CH3)NCH2*", "values": "as above"}, {"step": "CH3NC(CH3)NCH2* → CH3NC(CH3)NCH* + H*", "times": "2", "values": "as above"}, {"step": "CH3NC(CH3)NCH* → CH2NC(CH3)NCH* + H*", "times": "2", "values": "as above"}, {"step": "CH2NC(CH3)NCH* → CHNC(CH3)NCH* + H*", "times": "2", "values": "as above"}, {"step": "CHNC(CH3)NCH* → CHNC(CH3)NC* + H*", "times": "2", "values": "as above"}, {"step": "CHNC(CH3)NC* → CH3C(N)NC* + CH*", "times": "2", "values": "as above"}, {"step": "CH3C(N)NC* → CH2C(N)NC* + H*", "times": "2", "values": "as above"}, {"step": "CH2C(N)NC* → CH2CN* + CN*", "times": "2", "values": "as above"}, {"step": "CH2CN* → CHCN* + H*", "times": "2", "values": "as above"}, {"step": "CHCN* → CN* + CH*", "times": "2", "values": "as above"}, {"step": "CO* → CO(g)", "times": "2", "values": "as above"}, {"step": "CH* → C* + H*", "times": "4", "rev-vdW-DF2": [-0.02, 0.95, 4.3, 5.9, 7.0], "r²SCAN+rVV10": [-0.11, 0.96, 4.2, 5.8, 6.9], "optB88-vdW": [0.02, 1.0, 3.8, 5.5, 6.6], "RPBE": [0.03, 1.01, 3.7, 5.4, 6.6], "bonds_at_the_saddle": "C–H 1.61 Å", "log10_prefactor": 14.3}, {"step": "CN* + H* → HCN*", "times": "4", "values": "as above"}, {"step": "HCN* → HCN(g)", "times": "4", "values": "as above"}, {"step": "2 C* → C2*", "times": "2", "rev-vdW-DF2": [0.73, 1.85, -7.6, -4.2, -1.8], "r²SCAN+rVV10": [0.88, 2.01, -9.4, -5.6, -3.0], "optB88-vdW": [0.63, 1.83, -7.5, -4.1, -1.7], "RPBE": [0.8, 2.12, -10.5, -6.5, -3.8], "bonds_at_the_saddle": "C–C 1.94 Å", "log10_prefactor": 12.0}, {"step": "2 H* → H2*, with no saddle by assumption", "times": "7", "note": "Many starts of H2* fell apart as they relaxed on the learned potential PET-MAD, so the simulation lets it split and rejoin with no saddle, beside any path that has one. DFT didn't test that.", "reaction_energy_eV": {"rev-vdW-DF2": 0.52, "r²SCAN+rVV10": 0.66, "optB88-vdW": 0.5, "RPBE": 0.49}}, {"step": "H2* → H2(g)", "times": "7", "values": "as above"}, {"step": "Ru* → Ru(s)", "values": "as above"}]}, "by_thermodynamics": {"about": "Each reactant's most favourable overall reaction by itself or with the film, whatever its rate, among the calculated solids and this network's gases, by rev-vdW-DF2's free energy at 300 °C.", "Ru(Me-amd)2(CO)2": {"reaction": "16/3 RuAl(s) + Ru(Me-amd)2(CO)2(g) → 2/3 Al2O3(s) + 4 AlN(s) + 19/3 Ru(s) + 11/2 C(s) + 9/2 CH4(g)", "electronic energy, and free energy at 200, 300 and 400 °C with each gas at 1 bar, in eV": {"rev-vdW-DF2": [-15.93, -17.2, -17.38, -17.55], "r²SCAN+rVV10": [-16.79, -18.06, -18.25, -18.41], "optB88-vdW": [-17.0, -18.27, -18.45, -18.62], "RPBE": [-12.39, -13.67, -13.85, -14.01]}, "agreement": "The functionals agree on the sign at 300 °C, where they differ by up to 4.60 eV, or 27% of its mean size."}, "AlH3(N(CH3)3)": {"reaction": "AlH3(N(CH3)3)(g) → AlN(s) + 3 CH4(g)", "electronic energy, and free energy at 200, 300 and 400 °C with each gas at 1 bar, in eV": {"rev-vdW-DF2": [-4.87, -5.97, -6.21, -6.44], "r²SCAN+rVV10": [-5.29, -6.39, -6.63, -6.86], "optB88-vdW": [-4.94, -6.04, -6.27, -6.5], "RPBE": [-4.98, -6.09, -6.32, -6.55]}, "agreement": "The functionals agree on the sign at 300 °C, where they differ by up to 0.42 eV, or 7% of its mean size."}}, "decomposition_in_the_gas": {"method": "Single points in Gaussian bases in our DFT code, on PBE0-D3(BJ) structures, for the single steps that a search with the learned potential OrbMol-v2 found likeliest. Saddles have transition-state theory's rates, and bonds that break without one a ceiling, from rejoining at every collision. The rates are for 10 Pa of the vapour in 100 Pa of N2, and are forward ones alone, so less is lost where the products rejoin. Surfaces, chains and routes of several steps aren't counted, and can be far faster. Against 5 measured rates of silanes' and aluminium alkyls' eliminations at high pressure, the rates were off by a mean factor of 18.1 in ωB97M-V, 19.8 in PBE0-D3(BJ) and 86.0 in r²SCAN-D4. As free-energy barriers, in ωB97M-V, 8 differences between them of over 0.2 eV (0.68 on average) were 29% off, and 100% had the right sign. So ωB97M-V missed our pass mark (tenfold, with differences under 50% off and 85% right in sign). No transition metal's rate was checked, nor the slowing at low pressure. These rates aren't in the simulation.", "Ru(Me-amd)2(CO)2": {"fastest_at_400_°C": "Ru(Me-amd)2(CO)2 → Ru(Me-amd)2(CO) + CO", "log10 of a ceiling on the calculated channels' forward rate per second at 200, 300 and 400 °C": {"ωB97M-V": [0.5, 3.6, 5.7], "PBE0-D3(BJ)": [-1.7, 1.6, 4.0], "r²SCAN-D4": [-1.7, 2.1, 3.8], "ωB97M(2)": [-1.5, 2.0, 4.4], "CCSD(T)": [-0.5, 2.7, 5.0]}}, "AlH3(N(CH3)3)": {"fastest_at_400_°C": "AlH3(N(CH3)3) → AlH3 + N(CH3)3", "log10 of a ceiling on the calculated channels' forward rate per second at 200, 300 and 400 °C": {"ωB97M-V": [2.3, 4.2, 5.3], "PBE0-D3(BJ)": [2.3, 4.2, 5.3], "r²SCAN-D4": [2.0, 4.1, 5.2], "ωB97M(2)": [2.2, 4.2, 5.3], "CCSD(T)": [2.1, 4.1, 5.3]}}}}, "simulated_growth": {"about": "Simulated every 25 °C. Growth is the metal's atoms a nm² in the last cycle, and counts from 0.15. It's unlimited, as in chemical vapour deposition, if it's over 30 or if a dose of the precursor by itself still deposits over a quarter as much after 200 to 1,900 s of it, on the shared steps, which lack any traps or routes that this cycle's add. That deposit may then still be changing, by tenfold or more. What one reactant deposits otherwise is named at about that share, and etching is a net loss of the metal. Such rates assume an endless supply of gas. Self-limited growth needn't be saturated, since the cycle may clear the residues that stop a reactant by itself. A window is where growth is self-limited, the metal's share of the deposit is within 9 at.% of the film's, the precursor doesn't go on depositing with its residues, and no foreign solid is named. One is named only if it's favoured at the end of every dose (in unlimited growth, of the precursor's), among the elements and the incomplete set of compounds, nearly all binary, that were calculated. The face also has to hold over one atom a nm² of each of its foreign elements, even if only in whole ligands, so a solid may be favoured within a window too. Of several, the one that gains most for each of its atoms is named, though another may be more stable. All four functionals put every checked deposition from a halide, a carbonyl or RuO4 too far uphill, by about half of its enthalpy's mean size, so a lack of growth, or etching, may be false even where they agree.", "doubt": "As the precursor lands, a ligand already lets go of much of its hold on the metal, so its binding includes that, and its first barriers aren't those of the whole molecule. Whether a search finds such a form is partly chance, and can make similar precursors' binding differ by over 2 eV. The precursor's carbon has no sink in the model's main runs, so any that stays shuts the face, and limits the growth by assumption. A lack of deposition by the precursor alone, or a window's upper end, is therefore no sign that it's stable. In the other limit, if its carbon can also become graphite with no barrier, which may be too easy, the precursor alone first goes on depositing at 200 °C in rev-vdW-DF2. Only bare C atoms and chains become graphite, so any other fragments can jam the face, and delay that by over 100 K.", "rev-vdW-DF2": {"outcomes": {"50 to 150 °C": "the cycles deposit an excess of the co-reactant's metal, with solid Al2O3 favoured; the co-reactant by itself, from the clean face, goes on depositing its own metal", "175 to 300 °C": "the cycles deposit an excess of the co-reactant's metal, off the film's composition, with solid AlN favoured; the co-reactant by itself, from the clean face, goes on depositing its own metal", "325 to 650 °C": "the cycles deposit an excess of the co-reactant's metal, off the film's composition, with solid C favoured; the co-reactant by itself, from the clean face, goes on depositing its own metal"}, "°C": [100, 150, 200, 250, 300, 350, 400], "Ru in a cycle": [0, 0.028, 0.56, 1.0, 1.3, 1.5, 1.5], "Al in a cycle": [3400000, 9800000, 11000000, 12000000, 12000000, 11000000, 11000000], "Ru from the precursor alone, with no sink for its carbon": [0.011, 0.0084, 0, 0.013, 0, 0, 0], "Ru from the precursor alone, if its residues can form solids, and its carbon graphite, with no barrier": [0.011, 0.014, 0.51, 4.6, 1.8, 3.6, 20], "atoms from AlH3(N(CH3)3) alone, in one dose after a long exposure of the clean face": [3400000, 9800000, 11000000, 12000000, 12000000, 11000000, 11000000], "C left in broken ligands by its first dose": [4.8, 5.4, 5.2, 6.3, 7.1, 9.6, 10]}, "r²SCAN+rVV10": {"outcomes": {"50 to 200 °C": "the cycles deposit an excess of the co-reactant's metal, with solid Al2O3 favoured; the co-reactant by itself, from the clean face, goes on depositing its own metal", "225 °C": "the cycles deposit an excess of the co-reactant's metal, off the film's composition, with solid Al2O3 favoured; the co-reactant by itself, from the clean face, goes on depositing its own metal", "250 to 275 °C": "the cycles deposit an excess of the co-reactant's metal, off the film's composition, with solid AlN favoured; the co-reactant by itself, from the clean face, goes on depositing its own metal", "300 to 650 °C": "the cycles deposit an excess of the co-reactant's metal, off the film's composition, with solid C favoured; the co-reactant by itself, from the clean face, goes on depositing its own metal"}, "°C": [100, 150, 200, 250, 300, 350, 400], "Ru in a cycle": [0, 0, 0.13, 0.77, 2.3, 2.1, 2.0], "Al in a cycle": [2100000, 9100000, 11000000, 12000000, 12000000, 11000000, 11000000], "Ru from the precursor alone, with no sink for its carbon": [0.0073, 0, 0.019, 0, 0, 0, 0], "Ru from the precursor alone, if its residues can form solids, and its carbon graphite, with no barrier": [0.0073, 0, 0.1, 1.1, 9.0, 40, 20], "atoms from AlH3(N(CH3)3) alone, in one dose after a long exposure of the clean face": [2100000, 9100000, 11000000, 12000000, 12000000, 11000000, 11000000], "C left in broken ligands by its first dose": [4.7, 5.9, 9.8, 8.8, 12, 12, 12]}, "optB88-vdW": {"outcomes": {"50 to 150 °C": "the cycles deposit an excess of the co-reactant's metal, with solid Al2O3 favoured; the co-reactant by itself, from the clean face, goes on depositing its own metal", "175 to 275 °C": "the cycles deposit an excess of the co-reactant's metal, off the film's composition, with solid AlN favoured; the co-reactant by itself, from the clean face, goes on depositing its own metal", "300 to 650 °C": "the cycles deposit an excess of the co-reactant's metal, off the film's composition, with solid C favoured; the co-reactant by itself, from the clean face, goes on depositing its own metal"}, "°C": [100, 150, 200, 250, 300, 350, 400], "Ru in a cycle": [0, 0.053, 0.64, 0.36, 0.96, 2.0, 2.0], "Al in a cycle": [4600000, 13000000, 13000000, 12000000, 12000000, 11000000, 11000000], "Ru from the precursor alone, with no sink for its carbon": [0, 0.012, 0, 0.016, 0, 0, 0], "Ru from the precursor alone, if its residues can form solids, and its carbon graphite, with no barrier": [0, 0.026, 0.53, 0.26, 1.4, 6.6, 48], "atoms from AlH3(N(CH3)3) alone, in one dose after a long exposure of the clean face": [4600000, 13000000, 13000000, 12000000, 12000000, 11000000, 11000000], "C left in broken ligands by its first dose": [5.7, 9.3, 5.8, 5.2, 5.7, 10, 11]}, "RPBE": {"outcomes": {"50 to 125 °C": "the cycles deposit an excess of the co-reactant's metal, with solid AlN favoured; the co-reactant by itself, from the clean face, goes on depositing its own metal", "150 °C": "the cycles deposit an excess of the co-reactant's metal, with solid Al2O3 favoured; the co-reactant by itself, from the clean face, goes on depositing its own metal", "175 °C": "the cycles deposit an excess of the co-reactant's metal, with solid AlN favoured; the co-reactant by itself, from the clean face, goes on depositing its own metal", "200 to 650 °C": "the cycles deposit an excess of the co-reactant's metal, with solid C favoured; the co-reactant by itself, from the clean face, goes on depositing its own metal"}, "°C": [100, 150, 200, 250, 300, 350, 400], "Ru in a cycle": [0, 0, 0, 0, 0, 0, 0], "Al in a cycle": [1500, 27000, 300000, 2300000, 12000000, 11000000, 11000000], "Ru from the precursor alone, with no sink for its carbon": [0, 0, 0, 0, 0, 0, 0], "Ru from the precursor alone, if its residues can form solids, and its carbon graphite, with no barrier": [0, 0, 0, 0.0075, 0, 0, 0], "atoms from AlH3(N(CH3)3) alone, in one dose after a long exposure of the clean face": [1500, 27000, 300000, 2300000, 12000000, 11000000, 11000000], "C left in broken ligands by its first dose": [1.3, 0.54, 0.17, 0.061, 0.023, 0.0087, 0]}, "rev-vdW-DF2, if every adsorbate crowds every other": {"50 to 75 °C": "the cycles deposit an excess of the co-reactant's metal; the co-reactant by itself, from the clean face, goes on depositing its own metal", "100 to 125 °C": "the cycles deposit an excess of the co-reactant's metal, with solid C favoured; the co-reactant by itself, from the clean face, goes on depositing its own metal", "150 to 200 °C": "the cycles deposit an excess of the co-reactant's metal, with solid AlN favoured; the co-reactant by itself, from the clean face, goes on depositing its own metal", "225 to 650 °C": "the cycles deposit an excess of the co-reactant's metal; the co-reactant by itself, from the clean face, goes on depositing its own metal"}}, "one_simulated_cycle": {"about": "Cycle 100 of rev-vdW-DF2's simulation at 175 °C, on each nm². Only the largest amounts are given.", "doses": [{"dose": "Ru(Me-amd)2(CO)2", "gases_given_off_less_taken_up": {"HCN(g)": 0.85, "H2(g)": 0.67, "CO(g)": 0.38, "Ru(Me-amd)2(CO)2(g)": -0.2}, "left_after_its_purge": {"Al*": 14, "AlH*": 5.7, "CO*": 4.4, "CH3C(N)NC*": 0.95, "H*": 0.5}, "change_in_solids": {"Al(s)": -1.0, "RuAl6(s)": 0.12}}, {"dose": "AlH3(N(CH3)3)", "gases_given_off_less_taken_up": {"H2(g)": 16000000, "AlH3(N(CH3)3)(g)": -11000000, "N(CH3)3(g)": 11000000, "CH4(g)": 1.5, "HCN(g)": 0.41, "C2H4(g)": 0.1, "CO(g)": 0.027}, "left_after_its_purge": {"Al*": 14, "AlH*": 5.7, "CO*": 4.4, "CH3C(N)NC*": 0.93, "CN*": 0.93, "H*": 0.59}, "change_in_solids": {"Al(s)": 11000000}}]}, "simulated_window_up_to_400_°C": {"rev-vdW-DF2": "none", "r²SCAN+rVV10": "none", "optB88-vdW": "none", "RPBE": "none", "agreement": "No functional has one.", "rev-vdW-DF2, if every adsorbate crowds every other": "none"}}